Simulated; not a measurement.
{"series": "Core levels after adsorption of SiMe3(NMe2) on hydroxylated crystalline oxides", "what_changes": "the oxide", "about": "These values are gathered from the members' own records, and the series may have further members that aren't given here. A pair of members is compared in the methods that have both. The methods disagree on it if two put it in opposite orders, each by more than any stated margin, and it's otherwise too close to tell if one is within that margin. Signs are counted likewise. A percentage is null where the mean size is within the margin. Agreement between methods doesn't show that they're right.", "quantities": [{"quantity": "Si 2p3/2 binding energy from the clean face's vacuum level, in eV", "methods_and_checks": ["Plane-wave PAW DFT in VASP 6.6.1, as the difference of total energies with and without a core hole, corrected on a surface for the hole's periodic images. Each functional takes the same structure, which r²SCAN+rVV10 in our DFT code relaxed, mostly from a learned potential's proposal. Each element's binding energies are tied to one measured line, so the functionals' agreement on their size shows little, and it's their changes between members that test them. The runs have a frozen core, and on our test molecules r²SCAN's 2p shifts of Al, Si, P and S were on average 6 to 7% larger than all-electron PySCF's, by up to 0.6 eV, and some metals' were off by as large a share or more. A small shift whose initial- and final-state parts nearly cancel can be off by a larger one. A member with unlike atoms of an element gives the sort that its note names. Unless the quantity names an element, that atom can be of another element from one member to the next, as the one that binds comes first. Outside metals each face has its own zero, its vacuum level, so a change of binding energy between faces includes that of their potentials, and spectra wouldn't show it as it stands. Members can differ in their site and coverage, and their own records have the known errors."], "members": [{"member": "hydroxylated α-Al₂O₃(0001), with 15.3 bridging OH per nm²", "note": "2p3/2 of Si in SiMe3(NMe2) (which has no bond to the surface), bonded to N and 3 C; its sort is unchecked against measurements", "r²SCAN": 105.27, "HSE06": 105.29, "PBEsol": 105.24}, {"member": "α-cristobalite SiO₂(101) with 4.9 single silanols per nm²", "note": "2p3/2 of Si in SiMe3(NMe2) (which has no bond to the surface), bonded to N and 3 C; its sort is unchecked against measurements", "r²SCAN": 106.12, "HSE06": 106.14, "PBEsol": 106.08}, {"member": "hydroxylated anatase TiO₂(001), with 4.7 terminal OH per nm²", "note": "2p3/2 of Si in SiMe3(NMe2), bonded to N and 3 C; its sort is unchecked against measurements", "r²SCAN": 105.92, "HSE06": 105.97, "PBEsol": 105.86}, {"member": "hydroxylated wurtzite ZnO(0001), with 5.6 bridging OH per nm²", "note": "2p3/2 of Si in SiMe3(NMe2), bonded to N and 3 C; its own record has a doubt; its sort is unchecked against measurements", "r²SCAN": 104.88, "HSE06": 104.92, "PBEsol": 104.81}, {"member": "hydroxylated monoclinic ZrO₂(-111), with 4.5 bridging OH per nm²", "note": "2p3/2 of Si in SiMe3(NMe2), bonded to N and 3 C; its sort is unchecked against measurements", "r²SCAN": 105.7, "HSE06": 105.74, "PBEsol": 105.65}, {"member": "hydroxylated monoclinic HfO₂(-111), with 2.3 terminal OH and 2.3 bridging OH per nm²", "note": "2p3/2 of Si in SiMe3(NMe2), bonded to N and 3 C; its sort is unchecked against measurements", "r²SCAN": 105.92, "HSE06": 105.95, "PBEsol": 105.87}], "agreement": {"margin": 0.1, "all methods": {"on_each_member's_sign": {"agree": 6, "disagree": 0}, "on_each_pair's_order": {"agree": 14, "disagree": 0, "too_close_to_tell": 1}}, "HSE06 against r²SCAN": {"on_each_member's_sign": {"agree": 6, "disagree": 0}, "on_each_pair's_order": {"agree": 14, "disagree": 0, "too_close_to_tell": 1}, "mean_difference": 0.0333, "mean_absolute_difference_as_percent_of_the_mean_size": 0.0, "mean_absolute_difference_in_changes_between_members_as_percent_of_their_mean_size": 2.6}, "PBEsol against r²SCAN": {"on_each_member's_sign": {"agree": 6, "disagree": 0}, "on_each_pair's_order": {"agree": 14, "disagree": 0, "too_close_to_tell": 1}, "mean_difference": -0.05, "mean_absolute_difference_as_percent_of_the_mean_size": 0.0, "mean_absolute_difference_in_changes_between_members_as_percent_of_their_mean_size": 3.1}}}, {"quantity": "shift from free SiMe3(NMe2)'s Si bonded to N and 3 C, in eV", "methods_and_checks": ["Plane-wave PAW DFT in VASP 6.6.1, as the difference of total energies with and without a core hole, corrected on a surface for the hole's periodic images. Each functional takes the same structure, which r²SCAN+rVV10 in our DFT code relaxed, mostly from a learned potential's proposal. Each element's binding energies are tied to one measured line, so the functionals' agreement on their size shows little, and it's their changes between members that test them. The runs have a frozen core, and on our test molecules r²SCAN's 2p shifts of Al, Si, P and S were on average 6 to 7% larger than all-electron PySCF's, by up to 0.6 eV, and some metals' were off by as large a share or more. A small shift whose initial- and final-state parts nearly cancel can be off by a larger one. A member with unlike atoms of an element gives the sort that its note names. Unless the quantity names an element, that atom can be of another element from one member to the next, as the one that binds comes first. Outside metals each face has its own zero, its vacuum level, so a change of binding energy between faces includes that of their potentials, and spectra wouldn't show it as it stands. Members can differ in their site and coverage, and their own records have the known errors."], "members": [{"member": "hydroxylated α-Al₂O₃(0001), with 15.3 bridging OH per nm²", "note": "2p3/2 of Si in SiMe3(NMe2) (which has no bond to the surface), bonded to N and 3 C; counted from free SiMe3(NMe2)'s Si bonded to N and 3 C; its sort is unchecked against measurements", "r²SCAN": -0.59, "HSE06": -0.59, "PBEsol": -0.62}, {"member": "α-cristobalite SiO₂(101) with 4.9 single silanols per nm²", "note": "2p3/2 of Si in SiMe3(NMe2) (which has no bond to the surface), bonded to N and 3 C; counted from free SiMe3(NMe2)'s Si bonded to N and 3 C; its sort is unchecked against measurements", "r²SCAN": 0.26, "HSE06": 0.26, "PBEsol": 0.22}, {"member": "hydroxylated anatase TiO₂(001), with 4.7 terminal OH per nm²", "note": "2p3/2 of Si in SiMe3(NMe2), bonded to N and 3 C; counted from free SiMe3(NMe2)'s Si bonded to N and 3 C; its sort is unchecked against measurements", "r²SCAN": 0.06, "HSE06": 0.09, "PBEsol": 0.0}, {"member": "hydroxylated wurtzite ZnO(0001), with 5.6 bridging OH per nm²", "note": "2p3/2 of Si in SiMe3(NMe2), bonded to N and 3 C; counted from free SiMe3(NMe2)'s Si bonded to N and 3 C; its own record has a doubt; its sort is unchecked against measurements", "r²SCAN": -0.97, "HSE06": -0.96, "PBEsol": -1.05}, {"member": "hydroxylated monoclinic ZrO₂(-111), with 4.5 bridging OH per nm²", "note": "2p3/2 of Si in SiMe3(NMe2), bonded to N and 3 C; counted from free SiMe3(NMe2)'s Si bonded to N and 3 C; its sort is unchecked against measurements", "r²SCAN": -0.16, "HSE06": -0.14, "PBEsol": -0.21}, {"member": "hydroxylated monoclinic HfO₂(-111), with 2.3 terminal OH and 2.3 bridging OH per nm²", "note": "2p3/2 of Si in SiMe3(NMe2), bonded to N and 3 C; counted from free SiMe3(NMe2)'s Si bonded to N and 3 C; its sort is unchecked against measurements", "r²SCAN": 0.06, "HSE06": 0.07, "PBEsol": 0.01}], "agreement": {"margin": 0.1, "all methods": {"on_each_member's_sign": {"agree": 4, "disagree": 0, "too_close_to_tell": 2}, "on_each_pair's_order": {"agree": 14, "disagree": 0, "too_close_to_tell": 1}}, "HSE06 against r²SCAN": {"on_each_member's_sign": {"agree": 4, "disagree": 0, "too_close_to_tell": 2}, "on_each_pair's_order": {"agree": 14, "disagree": 0, "too_close_to_tell": 1}, "mean_difference": 0.0117, "mean_absolute_difference_as_percent_of_the_mean_size": 3.3, "mean_absolute_difference_in_changes_between_members_as_percent_of_their_mean_size": 2.5}, "PBEsol against r²SCAN": {"on_each_member's_sign": {"agree": 4, "disagree": 0, "too_close_to_tell": 2}, "on_each_pair's_order": {"agree": 14, "disagree": 0, "too_close_to_tell": 1}, "mean_difference": -0.0517, "mean_absolute_difference_as_percent_of_the_mean_size": 14.8, "mean_absolute_difference_in_changes_between_members_as_percent_of_their_mean_size": 3.7}}}, {"quantity": "N 1s binding energy from the clean face's vacuum level, in eV", "methods_and_checks": ["Plane-wave PAW DFT in VASP 6.6.1, as the difference of total energies with and without a core hole, corrected on a surface for the hole's periodic images. Each functional takes the same structure, which r²SCAN+rVV10 in our DFT code relaxed, mostly from a learned potential's proposal. Each element's binding energies are tied to one measured line, so the functionals' agreement on their size shows little, and it's their changes between members that test them. The runs have a frozen core, and on our test molecules r²SCAN's 2p shifts of Al, Si, P and S were on average 6 to 7% larger than all-electron PySCF's, by up to 0.6 eV, and some metals' were off by as large a share or more. A small shift whose initial- and final-state parts nearly cancel can be off by a larger one. A member with unlike atoms of an element gives the sort that its note names. Unless the quantity names an element, that atom can be of another element from one member to the next, as the one that binds comes first. Outside metals each face has its own zero, its vacuum level, so a change of binding energy between faces includes that of their potentials, and spectra wouldn't show it as it stands. Members can differ in their site and coverage, and their own records have the known errors."], "members": [{"member": "hydroxylated α-Al₂O₃(0001), with 15.3 bridging OH per nm²", "note": "1s of N in SiMe3(NMe2) (which has no bond to the surface), bonded to 2 C and Si; its sort is unchecked against measurements", "r²SCAN": 403.23, "HSE06": 403.26, "PBEsol": 403.36}, {"member": "α-cristobalite SiO₂(101) with 4.9 single silanols per nm²", "note": "1s of N in SiMe3(NMe2) (which has no bond to the surface), bonded to 2 C and Si; its sort is unchecked against measurements", "r²SCAN": 404.36, "HSE06": 404.39, "PBEsol": 404.49}, {"member": "hydroxylated anatase TiO₂(001), with 4.7 terminal OH per nm²", "note": "1s of N in SiMe3(NMe2), bonded to 2 C and Si, and to Ti of the surface; its sort is unchecked against measurements", "r²SCAN": 404.12, "HSE06": 404.22, "PBEsol": 404.21}, {"member": "hydroxylated wurtzite ZnO(0001), with 5.6 bridging OH per nm²", "note": "1s of N in SiMe3(NMe2), bonded to 2 C and Si, and to Zn of the surface; its own record has a doubt; its sort is unchecked against measurements", "r²SCAN": 403.02, "HSE06": 403.1, "PBEsol": 403.11}, {"member": "hydroxylated monoclinic ZrO₂(-111), with 4.5 bridging OH per nm²", "note": "1s of N in SiMe3(NMe2), bonded to 2 C and Si, and to Zr of the surface; its sort is unchecked against measurements", "r²SCAN": 403.59, "HSE06": 403.65, "PBEsol": 403.7}, {"member": "hydroxylated monoclinic HfO₂(-111), with 2.3 terminal OH and 2.3 bridging OH per nm²", "note": "1s of N in SiMe3(NMe2), bonded to 2 C and Si, and to Hf of the surface; its sort is unchecked against measurements", "r²SCAN": 404.13, "HSE06": 404.21, "PBEsol": 404.23}], "agreement": {"margin": 0.1, "all methods": {"on_each_member's_sign": {"agree": 6, "disagree": 0}, "on_each_pair's_order": {"agree": 14, "disagree": 0, "too_close_to_tell": 1}}, "HSE06 against r²SCAN": {"on_each_member's_sign": {"agree": 6, "disagree": 0}, "on_each_pair's_order": {"agree": 14, "disagree": 0, "too_close_to_tell": 1}, "mean_difference": 0.0633, "mean_absolute_difference_as_percent_of_the_mean_size": 0.0, "mean_absolute_difference_in_changes_between_members_as_percent_of_their_mean_size": 5.2}, "PBEsol against r²SCAN": {"on_each_member's_sign": {"agree": 6, "disagree": 0}, "on_each_pair's_order": {"agree": 14, "disagree": 0, "too_close_to_tell": 1}, "mean_difference": 0.108, "mean_absolute_difference_as_percent_of_the_mean_size": 0.0, "mean_absolute_difference_in_changes_between_members_as_percent_of_their_mean_size": 3.3}}}, {"quantity": "shift from free SiMe3(NMe2)'s N bonded to 2 C and Si, in eV", "methods_and_checks": ["Plane-wave PAW DFT in VASP 6.6.1, as the difference of total energies with and without a core hole, corrected on a surface for the hole's periodic images. Each functional takes the same structure, which r²SCAN+rVV10 in our DFT code relaxed, mostly from a learned potential's proposal. Each element's binding energies are tied to one measured line, so the functionals' agreement on their size shows little, and it's their changes between members that test them. The runs have a frozen core, and on our test molecules r²SCAN's 2p shifts of Al, Si, P and S were on average 6 to 7% larger than all-electron PySCF's, by up to 0.6 eV, and some metals' were off by as large a share or more. A small shift whose initial- and final-state parts nearly cancel can be off by a larger one. A member with unlike atoms of an element gives the sort that its note names. Unless the quantity names an element, that atom can be of another element from one member to the next, as the one that binds comes first. Outside metals each face has its own zero, its vacuum level, so a change of binding energy between faces includes that of their potentials, and spectra wouldn't show it as it stands. Members can differ in their site and coverage, and their own records have the known errors."], "members": [{"member": "hydroxylated α-Al₂O₃(0001), with 15.3 bridging OH per nm²", "note": "1s of N in SiMe3(NMe2) (which has no bond to the surface), bonded to 2 C and Si; counted from free SiMe3(NMe2)'s N bonded to 2 C and Si; its sort is unchecked against measurements", "r²SCAN": -0.51, "HSE06": -0.5, "PBEsol": -0.53}, {"member": "α-cristobalite SiO₂(101) with 4.9 single silanols per nm²", "note": "1s of N in SiMe3(NMe2) (which has no bond to the surface), bonded to 2 C and Si; counted from free SiMe3(NMe2)'s N bonded to 2 C and Si; its sort is unchecked against measurements", "r²SCAN": 0.63, "HSE06": 0.63, "PBEsol": 0.61}, {"member": "hydroxylated anatase TiO₂(001), with 4.7 terminal OH per nm²", "note": "1s of N in SiMe3(NMe2), bonded to 2 C and Si, and to Ti of the surface; counted from free SiMe3(NMe2)'s N bonded to 2 C and Si; its sort is unchecked against measurements", "r²SCAN": 0.38, "HSE06": 0.45, "PBEsol": 0.32}, {"member": "hydroxylated wurtzite ZnO(0001), with 5.6 bridging OH per nm²", "note": "1s of N in SiMe3(NMe2), bonded to 2 C and Si, and to Zn of the surface; counted from free SiMe3(NMe2)'s N bonded to 2 C and Si; its own record has a doubt; its sort is unchecked against measurements", "r²SCAN": -0.72, "HSE06": -0.67, "PBEsol": -0.78}, {"member": "hydroxylated monoclinic ZrO₂(-111), with 4.5 bridging OH per nm²", "note": "1s of N in SiMe3(NMe2), bonded to 2 C and Si, and to Zr of the surface; counted from free SiMe3(NMe2)'s N bonded to 2 C and Si; its sort is unchecked against measurements", "r²SCAN": -0.15, "HSE06": -0.11, "PBEsol": -0.19}, {"member": "hydroxylated monoclinic HfO₂(-111), with 2.3 terminal OH and 2.3 bridging OH per nm²", "note": "1s of N in SiMe3(NMe2), bonded to 2 C and Si, and to Hf of the surface; counted from free SiMe3(NMe2)'s N bonded to 2 C and Si; its sort is unchecked against measurements", "r²SCAN": 0.4, "HSE06": 0.44, "PBEsol": 0.35}], "agreement": {"margin": 0.1, "all methods": {"on_each_member's_sign": {"agree": 6, "disagree": 0}, "on_each_pair's_order": {"agree": 14, "disagree": 0, "too_close_to_tell": 1}}, "HSE06 against r²SCAN": {"on_each_member's_sign": {"agree": 6, "disagree": 0}, "on_each_pair's_order": {"agree": 14, "disagree": 0, "too_close_to_tell": 1}, "mean_difference": 0.035, "mean_absolute_difference_as_percent_of_the_mean_size": 7.5, "mean_absolute_difference_in_changes_between_members_as_percent_of_their_mean_size": 4.7}, "PBEsol against r²SCAN": {"on_each_member's_sign": {"agree": 6, "disagree": 0}, "on_each_pair's_order": {"agree": 14, "disagree": 0, "too_close_to_tell": 1}, "mean_difference": -0.0417, "mean_absolute_difference_as_percent_of_the_mean_size": 9.0, "mean_absolute_difference_in_changes_between_members_as_percent_of_their_mean_size": 3.3}}}, {"quantity": "C 1s binding energy from the clean face's vacuum level, in eV", "methods_and_checks": ["Plane-wave PAW DFT in VASP 6.6.1, as the difference of total energies with and without a core hole, corrected on a surface for the hole's periodic images. Each functional takes the same structure, which r²SCAN+rVV10 in our DFT code relaxed, mostly from a learned potential's proposal. Each element's binding energies are tied to one measured line, so the functionals' agreement on their size shows little, and it's their changes between members that test them. The runs have a frozen core, and on our test molecules r²SCAN's 2p shifts of Al, Si, P and S were on average 6 to 7% larger than all-electron PySCF's, by up to 0.6 eV, and some metals' were off by as large a share or more. A small shift whose initial- and final-state parts nearly cancel can be off by a larger one. A member with unlike atoms of an element gives the sort that its note names. Unless the quantity names an element, that atom can be of another element from one member to the next, as the one that binds comes first. Outside metals each face has its own zero, its vacuum level, so a change of binding energy between faces includes that of their potentials, and spectra wouldn't show it as it stands. Members can differ in their site and coverage, and their own records have the known errors."], "members": [{"member": "hydroxylated α-Al₂O₃(0001), with 15.3 bridging OH per nm²", "note": "1s of C in SiMe3(NMe2) (which has no bond to the surface), bonded to 3 H and N; its sort is unchecked against measurements", "r²SCAN": 290.42, "HSE06": 290.43, "PBEsol": 290.36}, {"member": "α-cristobalite SiO₂(101) with 4.9 single silanols per nm²", "note": "1s of C in SiMe3(NMe2) (which has no bond to the surface), bonded to 3 H and Si; its sort is unchecked against measurements", "r²SCAN": 289.68, "HSE06": 289.69, "PBEsol": 289.68}, {"member": "hydroxylated anatase TiO₂(001), with 4.7 terminal OH per nm²", "note": "1s of C in SiMe3(NMe2), bonded to 3 H and N; its sort is unchecked against measurements", "r²SCAN": 290.57, "HSE06": 290.63, "PBEsol": 290.49}, {"member": "hydroxylated wurtzite ZnO(0001), with 5.6 bridging OH per nm²", "note": "1s of C in SiMe3(NMe2), bonded to 3 H and N; its own record has a doubt; its sort is unchecked against measurements", "r²SCAN": 289.32, "HSE06": 289.36, "PBEsol": 289.22}, {"member": "hydroxylated monoclinic ZrO₂(-111), with 4.5 bridging OH per nm²", "note": "1s of C in SiMe3(NMe2), bonded to 3 H and N; its sort is unchecked against measurements", "r²SCAN": 290.08, "HSE06": 290.11, "PBEsol": 290.01}, {"member": "hydroxylated monoclinic HfO₂(-111), with 2.3 terminal OH and 2.3 bridging OH per nm²", "note": "1s of C in SiMe3(NMe2), bonded to 3 H and N; its sort is unchecked against measurements", "r²SCAN": 290.48, "HSE06": 290.52, "PBEsol": 290.42}]}, {"quantity": "shift from free SiMe3(NMe2)'s C bonded to 3 H and N, in eV", "methods_and_checks": ["Plane-wave PAW DFT in VASP 6.6.1, as the difference of total energies with and without a core hole, corrected on a surface for the hole's periodic images. Each functional takes the same structure, which r²SCAN+rVV10 in our DFT code relaxed, mostly from a learned potential's proposal. Each element's binding energies are tied to one measured line, so the functionals' agreement on their size shows little, and it's their changes between members that test them. The runs have a frozen core, and on our test molecules r²SCAN's 2p shifts of Al, Si, P and S were on average 6 to 7% larger than all-electron PySCF's, by up to 0.6 eV, and some metals' were off by as large a share or more. A small shift whose initial- and final-state parts nearly cancel can be off by a larger one. A member with unlike atoms of an element gives the sort that its note names. Unless the quantity names an element, that atom can be of another element from one member to the next, as the one that binds comes first. Outside metals each face has its own zero, its vacuum level, so a change of binding energy between faces includes that of their potentials, and spectra wouldn't show it as it stands. Members can differ in their site and coverage, and their own records have the known errors."], "members": [{"member": "hydroxylated α-Al₂O₃(0001), with 15.3 bridging OH per nm²", "note": "1s of C in SiMe3(NMe2) (which has no bond to the surface), bonded to 3 H and N; counted from free SiMe3(NMe2)'s C bonded to 3 H and N; its sort is unchecked against measurements", "r²SCAN": -0.74, "HSE06": -0.74, "PBEsol": -0.78}, {"member": "α-cristobalite SiO₂(101) with 4.9 single silanols per nm²", "note": "1s of C in SiMe3(NMe2) (which has no bond to the surface), bonded to 3 H and N; counted from free SiMe3(NMe2)'s C bonded to 3 H and N; its sort is unchecked against measurements", "r²SCAN": 0.05, "HSE06": 0.05, "PBEsol": 0.0}, {"member": "hydroxylated anatase TiO₂(001), with 4.7 terminal OH per nm²", "note": "1s of C in SiMe3(NMe2), bonded to 3 H and N; counted from free SiMe3(NMe2)'s C bonded to 3 H and N; its sort is unchecked against measurements", "r²SCAN": -0.59, "HSE06": -0.54, "PBEsol": -0.65}, {"member": "hydroxylated wurtzite ZnO(0001), with 5.6 bridging OH per nm²", "note": "1s of C in SiMe3(NMe2), bonded to 3 H and N; counted from free SiMe3(NMe2)'s C bonded to 3 H and N; its own record has a doubt; its sort is unchecked against measurements", "r²SCAN": -1.84, "HSE06": -1.81, "PBEsol": -1.92}, {"member": "hydroxylated monoclinic ZrO₂(-111), with 4.5 bridging OH per nm²", "note": "1s of C in SiMe3(NMe2), bonded to 3 H and N; counted from free SiMe3(NMe2)'s C bonded to 3 H and N; its sort is unchecked against measurements", "r²SCAN": -1.08, "HSE06": -1.06, "PBEsol": -1.13}, {"member": "hydroxylated monoclinic HfO₂(-111), with 2.3 terminal OH and 2.3 bridging OH per nm²", "note": "1s of C in SiMe3(NMe2), bonded to 3 H and N; counted from free SiMe3(NMe2)'s C bonded to 3 H and N; its sort is unchecked against measurements", "r²SCAN": -0.68, "HSE06": -0.65, "PBEsol": -0.73}], "agreement": {"margin": 0.1, "all methods": {"on_each_member's_sign": {"agree": 5, "disagree": 0, "too_close_to_tell": 1}, "on_each_pair's_order": {"agree": 13, "disagree": 0, "too_close_to_tell": 2}}, "HSE06 against r²SCAN": {"on_each_member's_sign": {"agree": 5, "disagree": 0, "too_close_to_tell": 1}, "on_each_pair's_order": {"agree": 13, "disagree": 0, "too_close_to_tell": 2}, "mean_difference": 0.0217, "mean_absolute_difference_as_percent_of_the_mean_size": 2.6, "mean_absolute_difference_in_changes_between_members_as_percent_of_their_mean_size": 3.2}, "PBEsol against r²SCAN": {"on_each_member's_sign": {"agree": 5, "disagree": 0, "too_close_to_tell": 1}, "on_each_pair's_order": {"agree": 13, "disagree": 0, "too_close_to_tell": 2}, "mean_difference": -0.055, "mean_absolute_difference_as_percent_of_the_mean_size": 6.6, "mean_absolute_difference_in_changes_between_members_as_percent_of_their_mean_size": 2.1}}}, {"quantity": "shift from free SiMe3(NMe2)'s C bonded to 3 H and Si, in eV", "methods_and_checks": ["Plane-wave PAW DFT in VASP 6.6.1, as the difference of total energies with and without a core hole, corrected on a surface for the hole's periodic images. Each functional takes the same structure, which r²SCAN+rVV10 in our DFT code relaxed, mostly from a learned potential's proposal. Each element's binding energies are tied to one measured line, so the functionals' agreement on their size shows little, and it's their changes between members that test them. The runs have a frozen core, and on our test molecules r²SCAN's 2p shifts of Al, Si, P and S were on average 6 to 7% larger than all-electron PySCF's, by up to 0.6 eV, and some metals' were off by as large a share or more. A small shift whose initial- and final-state parts nearly cancel can be off by a larger one. A member with unlike atoms of an element gives the sort that its note names. Unless the quantity names an element, that atom can be of another element from one member to the next, as the one that binds comes first. Outside metals each face has its own zero, its vacuum level, so a change of binding energy between faces includes that of their potentials, and spectra wouldn't show it as it stands. Members can differ in their site and coverage, and their own records have the known errors."], "members": [{"member": "hydroxylated α-Al₂O₃(0001), with 15.3 bridging OH per nm²", "note": "1s of C in SiMe3(NMe2) (which has no bond to the surface), bonded to 3 H and Si; counted from free SiMe3(NMe2)'s C bonded to 3 H and Si; its sort is unchecked against measurements", "r²SCAN": -0.8, "HSE06": -0.8, "PBEsol": -0.85}, {"member": "α-cristobalite SiO₂(101) with 4.9 single silanols per nm²", "note": "1s of C in SiMe3(NMe2) (which has no bond to the surface), bonded to 3 H and Si; counted from free SiMe3(NMe2)'s C bonded to 3 H and Si (the one at 289.62 eV in r²SCAN, 1.88 Å from its heavy neighbour); its sort is unchecked against measurements. Of its like atoms that share a line, only the one with the hole gives the shift. They differ in the gas, so a step to another member can include a change of atom.", "r²SCAN": 0.06, "HSE06": 0.05, "PBEsol": 0.0}, {"member": "hydroxylated anatase TiO₂(001), with 4.7 terminal OH per nm²", "note": "1s of C in SiMe3(NMe2), bonded to 3 H and Si; counted from free SiMe3(NMe2)'s C bonded to 3 H and Si; its sort is unchecked against measurements", "r²SCAN": -0.38, "HSE06": -0.35, "PBEsol": -0.45}, {"member": "hydroxylated wurtzite ZnO(0001), with 5.6 bridging OH per nm²", "note": "1s of C in SiMe3(NMe2), bonded to 3 H and Si; counted from free SiMe3(NMe2)'s C bonded to 3 H and Si; its own record has a doubt; its sort is unchecked against measurements", "r²SCAN": -1.27, "HSE06": -1.25, "PBEsol": -1.35}, {"member": "hydroxylated monoclinic ZrO₂(-111), with 4.5 bridging OH per nm²", "note": "1s of C in SiMe3(NMe2), bonded to 3 H and Si; counted from free SiMe3(NMe2)'s C bonded to 3 H and Si; its sort is unchecked against measurements", "r²SCAN": -0.44, "HSE06": -0.43, "PBEsol": -0.5}, {"member": "hydroxylated monoclinic HfO₂(-111), with 2.3 terminal OH and 2.3 bridging OH per nm²", "note": "1s of C in SiMe3(NMe2), bonded to 3 H and Si; counted from free SiMe3(NMe2)'s C bonded to 3 H and Si; its sort is unchecked against measurements", "r²SCAN": -0.13, "HSE06": -0.12, "PBEsol": -0.18}], "agreement": {"margin": 0.1, "all methods": {"on_each_member's_sign": {"agree": 5, "disagree": 0, "too_close_to_tell": 1}, "on_each_pair's_order": {"agree": 14, "disagree": 0, "too_close_to_tell": 1}}, "HSE06 against r²SCAN": {"on_each_member's_sign": {"agree": 5, "disagree": 0, "too_close_to_tell": 1}, "on_each_pair's_order": {"agree": 14, "disagree": 0, "too_close_to_tell": 1}, "mean_difference": 0.01, "mean_absolute_difference_as_percent_of_the_mean_size": 2.6, "mean_absolute_difference_in_changes_between_members_as_percent_of_their_mean_size": 3.0}, "PBEsol against r²SCAN": {"on_each_member's_sign": {"agree": 5, "disagree": 0, "too_close_to_tell": 1}, "on_each_pair's_order": {"agree": 14, "disagree": 0, "too_close_to_tell": 1}, "mean_difference": -0.0617, "mean_absolute_difference_as_percent_of_the_mean_size": 12.0, "mean_absolute_difference_in_changes_between_members_as_percent_of_their_mean_size": 2.4}}}, {"quantity": "shift from the substrate's own line, of a surface atom that the species has changed, in eV", "methods_and_checks": ["Plane-wave PAW DFT in VASP 6.6.1, as the difference of total energies with and without a core hole, corrected on a surface for the hole's periodic images. Each functional takes the same structure, which r²SCAN+rVV10 in our DFT code relaxed, mostly from a learned potential's proposal. Each element's binding energies are tied to one measured line, so the functionals' agreement on their size shows little, and it's their changes between members that test them. The runs have a frozen core, and on our test molecules r²SCAN's 2p shifts of Al, Si, P and S were on average 6 to 7% larger than all-electron PySCF's, by up to 0.6 eV, and some metals' were off by as large a share or more. A small shift whose initial- and final-state parts nearly cancel can be off by a larger one. A member with unlike atoms of an element gives the sort that its note names. Unless the quantity names an element, that atom can be of another element from one member to the next, as the one that binds comes first. Outside metals each face has its own zero, its vacuum level, so a change of binding energy between faces includes that of their potentials, and spectra wouldn't show it as it stands. Members can differ in their site and coverage, and their own records have the known errors."], "members": [{"member": "hydroxylated anatase TiO₂(001), with 4.7 terminal OH per nm²", "note": "2p3/2 of surface Ti bonded to 5 O, and to N of the species; its sort is unchecked against measurements", "r²SCAN": -0.18, "HSE06": -0.24, "PBEsol": -0.15}, {"member": "hydroxylated wurtzite ZnO(0001), with 5.6 bridging OH per nm²", "note": "2p3/2 of surface Zn bonded to 3 O, and to N of the species; its own record has a doubt; its sort is unchecked against measurements. Its polar slab has a field that, by a PBEsol test of one ending, lowers the top's lines against the substrate's own by roughly 0.2 eV, which can be most of a shift.", "r²SCAN": 0.73, "HSE06": 0.82, "PBEsol": 0.62}, {"member": "hydroxylated monoclinic ZrO₂(-111), with 4.5 bridging OH per nm²", "note": "3d5/2 of surface Zr bonded to 6 O, and to N of the species; its sort is unchecked against measurements", "r²SCAN": -0.08, "HSE06": -0.07, "PBEsol": -0.08}, {"member": "hydroxylated monoclinic HfO₂(-111), with 2.3 terminal OH and 2.3 bridging OH per nm²", "note": "4f7/2 of surface Hf bonded to 6 O, and to N of the species; its sort is unchecked against measurements", "r²SCAN": 0.21, "HSE06": 0.24, "PBEsol": 0.19}], "agreement": {"margin": 0.1, "all methods": {"on_each_member's_sign": {"agree": 3, "disagree": 0, "too_close_to_tell": 1}, "on_each_pair's_order": {"agree": 5, "disagree": 0, "too_close_to_tell": 1}}, "HSE06 against r²SCAN": {"on_each_member's_sign": {"agree": 3, "disagree": 0, "too_close_to_tell": 1}, "on_each_pair's_order": {"agree": 5, "disagree": 0, "too_close_to_tell": 1}, "mean_difference": 0.0175, "mean_absolute_difference_as_percent_of_the_mean_size": 15.8, "mean_absolute_difference_in_changes_between_members_as_percent_of_their_mean_size": 15.6}, "PBEsol against r²SCAN": {"on_each_member's_sign": {"agree": 3, "disagree": 0, "too_close_to_tell": 1}, "on_each_pair's_order": {"agree": 5, "disagree": 0, "too_close_to_tell": 1}, "mean_difference": -0.025, "mean_absolute_difference_as_percent_of_the_mean_size": 13.3, "mean_absolute_difference_in_changes_between_members_as_percent_of_their_mean_size": 14.6}}}]}